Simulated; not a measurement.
{"formula": "Cs2CdCr4O14·2H2O", "space_group": "P-1", "property": "band gap", "method": {"name": "HSE06, without phonons or spin–orbit coupling, but for the values that name the coupling", "program": "dft", "known_error": "We have no test on chromates, and in our tests on 35 oxides of other early transition metals with wide gaps, HSE06 lay 1.0 eV above the measured edge of absorption on average."}, "notes": ["The chromate ion also absorbs light below this gap, by an excitation within the ion, so the gap is no edge of absorption.", "HSE06's band edges were sought on its k-mesh, at points where the ground state's bands lie at or near their edges, and where its own levels pointed to a narrower gap. So a place that symmetry doesn't fix is usually taken from those bands, and is only rough.", "Coordinates of k are in the reciprocal axes of the conventional cell."], "values": {"band_gap_eV": 4.18, "gap_type": "indirect, but nearly direct", "valence_top_at": "zone-boundary point k = (0, 0.5, −0.5)", "conduction_bottom_at": "near k = (−0.2, 0.17, 0.13)", "least_direct_gap_eV": 4.2, "least_direct_gap_at": "zone-boundary point k = (0, 0.5, −0.5)", "band_gap_with_spin_orbit_eV": 4.18}, "structure": {"cell": {"a": 7.542, "b": 7.968, "c": 8.042, "alpha": 90.99, "beta": 117.77, "gamma": 97.03}, "sites": [["Cs", "2i", 0.2647, 0.6679, 0.7422], ["Cd", "1a", 0, 0, 0], ["Cr", "2i", 0.262, 0.1724, 0.4944], ["Cr", "2i", 0.2894, 0.6496, 0.2436], ["O", "2i", 0.111, 0.5731, 0.2856], ["O", "2i", 0.1036, 0.1596, 0.2698], ["O", "2i", 0.1709, 0.267, 0.6101], ["O", "2i", 0.2257, 0.1879, 0.9572], ["O", "2i", 0.2344, 0.8151, 0.1246], ["O", "2i", 0.3026, 0.9897, 0.5651], ["O", "2i", 0.3356, 0.51, 0.1261], ["O", "2i", 0.5067, 0.7072, 0.4637], ["H", "2i", 0.1924, 0.2082, 0.8264], ["H", "2i", 0.2414, 0.3004, 0.0181]], "relaxed_in": "r²SCAN", "starting_structure": "a calculated one from the Materials Project"}, "ground_state": {"method": "r²SCAN", "program": "dft", "energy_above_hull_meV_per_atom": 0, "band_gap_eV": 2.98, "magnetic_order": "none"}, "notes_on_the_results": {"notes": ["Spin–orbit coupling doesn't change the gap in r²SCAN on this structure, and so is taken not to change HSE06's."]}, "run_times": {"this_property": ["HSE06 single point with band energies (27 atoms, 3×3×3 k-mesh, bands at 8 k-points): 34 s on 32 vCPUs (AMD EPYC).", "r²SCAN+SOC single point with band energies (27 atoms, 3×3×3 k-mesh, with a search for the band edges over many further k-points): 27 s on 16 vCPUs (AMD EPYC).", "Together these used 25 vCPU-minutes.", "Of these, the runs added for a study of the band edges with spin–orbit coupling (methods run: r²SCAN+SOC) used 7.2 vCPU-minutes.", "A calculation may also rest on runs that weren't added for it."]}}